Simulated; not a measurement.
{"formula": "Zr6Zn6N", "space_group": "Fd-3m", "property": "electric field gradients and quadrupole couplings", "method": {"name": "r²SCAN", "program": "dft", "known_error": "In our tests on 74 crystals, none a known magnet or with a U, 83 quadrupole couplings lay typically 10% from the measured ones, but small ones can be far off, and in four salts with nearly degenerate d orbitals Fe's Mössbauer splittings were mostly 1.6 to 3 times too large."}, "notes": ["The gradients are for atoms at rest. Vzz is the tensor's principal value of largest size. A coupling is the size of eQVzz/h, for the isotope's tabulated quadrupole moment Q (Stone, IAEA, INDC(NDS)-0833, 2021). A site's number counts its element's sites in the structure's order.", "The gradients are those of the magnetic state, whose order, uneven filling of the orbitals or slight distortion can give a site a gradient or an asymmetry that the structure's symmetry forbids. Where it makes a site's atoms differ, the largest is given. An NQR line leaves out the hyperfine field of that order, which would split it."], "caution": "Some of these results are doubtful; see the notes after them.", "structure": {"origin_choice": 2, "cell": {"a": 12.027}, "sites": [["Zr", "48f", 0.4345, 0.125, 0.125], ["Zn", "16c", 0, 0, 0], ["Zn", "32e", 0.2054, 0.2054, 0.2054], ["N", "8b", 0.375, 0.375, 0.375]], "relaxed_in": "r²SCAN", "starting_structure": "a guess, made by putting other elements into another crystal's structure, and relaxing or resizing it with learned potentials"}, "values": {"sites": {"Zr": {"Vzz_1e21_V_per_m2": 8.03, "asymmetry": 0.36, "isotope": "91Zr", "quadrupole_coupling_size_MHz": 34.2, "highest_NQR_line_MHz": 10.0}, "Zn1": {"Vzz_1e21_V_per_m2": 2.92, "asymmetry": 0.0, "Vzz_axis": "along ⟨111⟩", "isotope": "67Zn", "quadrupole_coupling_size_MHz": 8.62, "highest_NQR_line_MHz": 2.59}, "Zn2": {"Vzz_1e21_V_per_m2": 0.47, "asymmetry": 0.0, "Vzz_axis": "along ⟨111⟩", "isotope": "67Zn", "quadrupole_coupling_size_MHz": 1.39, "highest_NQR_line_MHz": 0.418}, "N": {"Vzz_1e21_V_per_m2": 0.0}}}, "ground_state": {"method": "r²SCAN", "program": "dft", "energy_above_hull_meV_per_atom": 5, "magnetic_order": "ferromagnetic", "kind_of_order_is_decided_in_this_method": false}, "notes_on_the_results": {"notes": ["At Zr, a coarser mesh of k-points may change the gradient by up to a quarter, or by 0.04 × 10²¹ V/m² where it is small.", "The remaining notes are on the crystal's structure and ground state.", "The magnetic order is undecided, since the lowest states are too close to rank with confidence. DFT often gives a metal weak moments that the real one lacks, so this one's may not be real."]}, "run_times": {"this_property": ["r²SCAN single point with electric field gradients, 2 runs (26 atoms, spin-polarised): 30 s (5×5×5 k-mesh) and 38 s (6×6×6 k-mesh) on 16 vCPUs (AMD EPYC)."]}}